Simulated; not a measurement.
{"formula": "Y6IrZn5", "space_group": "Cmmm", "property": "optical response and colour of a metal", "method": {"name": "r²SCAN", "program": "dft", "known_error": "In our tests on 21 metals, its reflectance near 633 nm missed the measured one by 4 percentage points in the median, but by 19 to 28 in copper, TiN and AuAl₂, and in an earlier test by 38 in VN."}, "notes": ["The spectrum is that of independent particles, without local fields or spin–orbit coupling. The free electrons' damping isn't calculated, but taken as 0.1 eV. The transitions between bands are smeared by 0.1 eV, and their lifetimes, which would smooth peaks and dips, are left out.", "A reflectance is a flat surface's at normal incidence, and the colour is that of its mirror reflection in daylight. They and ε are means over polarisations. The film is free-standing and has that mean ε, and the sunlight is AM1.5G. The sphere is far smaller than the wavelength, and a value for a range is a mean over photon energy.", "The lowest plasmon is taken as the first energy at which ε₁ rises through zero with an ε₂ under 2, or under 5 if that zero is sharp. The strongest peak of energy loss can lie far higher. Over 8 eV ε₁ often grazes zero, so the plasmon can be many eV wide, and another zero could have counted. Its energy hasn't been tested against measurement."], "values": {"unscreened_plasma_energy_of_free_electrons_eV": 3.2, "least_unscreened_plasma_energy_over_polarisations_eV": 2.86, "polarisation_of_plasmon_and_onset": "along a", "lowest_plasmon_eV": 12.79, "interband_onset_eV": null, "reflectance_percent": {"450 nm": 47, "550 nm": 47, "633 nm": 48, "650 nm": 48}, "permittivity_at_633_nm": {"ε1": 1.2, "ε2": 15}, "interband_ε2": {"0.5 eV": 58, "0.75 eV": 33, "1 eV": 22, "1.25 eV": 21, "1.5 eV": 19, "2 eV": 15, "3 eV": 13, "5 eV": 6.9}, "colour_CIELAB": {"L*": 74, "a*": 0, "b*": 1, "C*": 1}, "sunlight_absorbed_by_an_opaque_piece_percent": 46, "daylight_through_a_10_nm_film_percent": 29, "width_of_hyperbolic_range_eV": 0.0, "absorption_of_a_small_sphere_in_water_um2_per_um3": {"400 to 700 nm": 17, "700 to 1350 nm": 7.2}, "mean_interband_ε2_from_800_to_2500_nm": 28}, "structure": {"cell": {"a": 4.984, "b": 14.945, "c": 7.101}, "sites": [["Y", "4k", 0, 0, 0.24], ["Y", "8n", 0, 0.3386, 0.2451], ["Ir", "2b", 0.5, 0, 0], ["Zn", "2c", 0.5, 0, 0.5], ["Zn", "4i", 0, 0.1739, 0], ["Zn", "4j", 0, 0.1683, 0.5]], "relaxed_in": "r²SCAN", "starting_structure": "a calculated one from the Alexandria database"}, "ground_state": {"method": "r²SCAN", "program": "dft", "energy_above_hull_meV_per_atom": 0, "magnetic_order": "none"}, "notes_on_the_results": {"notes": ["The free electrons' plasma energy is 3.20 eV (3.6 along a, 2.9 along b and 3.1 along c). The plasmon is given for light polarised along a, where the crystal conducts best. That polarisation's ε₁ first rises through zero at 1.64 eV, but with an ε₂ of 14 that is too damped to count as a plasmon. The lowest zero that is sharp, or has little loss, is the plasmon at 12.79 eV.", "For light polarised along a, the ε₂ of the transitions between bands is already over 1 at 0.3 eV, the lowest energy that is looked at, so no onset is given. A clear window, in which it stays under 1 just above the plasmon, is looked for only where the plasmon lies under 5 eV.", "At 633 nm, by axis, ε is 3.2 + 15i along a, 0.48 + 15i along b and −0.13 + 16i along c. Depending on the polarisation, it reflects 45% along a, 49% along b and 50% along c, a contrast of 5 points.", "The absorption of a small sphere of it in water has no strong, clear peak between 0.5 and 5 eV, but rises to 77 μm² per μm³ by 5 eV. The sphere's plasmon needs ε₁ near −3.5 and a small ε₂.", "From 2.82 eV to 3.55 eV, ε₁ is negative for one polarisation and positive for another, and that is the widest of several such stretches. But to count as hyperbolic it has to be larger in size than ε₂ in both, and no such range is 0.05 eV wide. Within that stretch it comes nearest at 3.32 eV, where ε is −0.29 + 11i along a, −0.85 + 12i along b and 0.41 + 12i along c."]}, "run_times": {"this_property": ["r²SCAN single point with independent-particle optics (12 atoms, 216 k-points, 108-point k-mesh for the optics, 183 bands, k·p interpolation between the k-points): 2.8 min on 4 vCPUs (AMD EPYC)."]}}